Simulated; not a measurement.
{"formula": "Ba4Cu3Ge20", "space_group": "Pm-3n", "property": "relaxed structure and ground state", "method": {"name": "vdW-DF-cx", "program": "VASP 6.6.1", "in_general": "The crystal is relaxed with density functional theory in VASP, a plane-wave PAW code, using vdW-DF-cx, a nonlocal van der Waals functional, with spin. DFT starts from a learned potential's guess (PET-MAD or PET-OMat) where that lies near the starting structure, and from the starting structure too where the guess goes far. A few collinear magnetic orders are tried wherever a moment survives, and the relaxation keeps the starting symmetry unless such an order lowers it. All this is at 0 K, for perfectly ordered crystals, without zero-point energy, spin–orbit coupling or a Hubbard U. VASP gives the energies, forces and stresses, and our own optimiser moves the atoms and the cell, with the stress corrected for the finite cutoff."}, "structure": {"cell": {"a": 10.637}, "sites": [["Ba", "2a", 0, 0, 0], ["Ba", "6c", 0.25, 0, 0.5], ["Cu", "6d", 0.25, 0.5, 0], ["Ge", "16i", 0.183, 0.183, 0.183], ["Ge", "24k", 0, 0.1195, 0.3174]], "relaxed_in": "vdW-DF-cx", "starting_structure": "a measured one from the Crystallography Open Database", "before_relaxation": {"space_group": "Pm-3n", "cell": {"a": 10.676}, "sites": [["Ba", "2a", 0, 0, 0], ["Ba", "6c", 0.25, 0, 0.5], ["Cu", "6d", 0.25, 0.5, 0], ["Ge", "16i", 0.1832, 0.1832, 0.1832], ["Ge", "24k", 0, 0.1194, 0.3148]]}}, "values": {"volume_Å3_per_atom": 22.29, "density_g_per_cm3": 6.05, "formation_energy_eV_per_atom": -0.334, "band_gap_eV": 0.0, "magnetic_order": "none"}, "measured": ["Measured at an unlisted temperature: a = 10.676 Å (Johnsen et al., Chemistry of Materials 18, 4633, 2006; COD 4002394). The relaxed volume is 1.1% smaller. In the measured cell, the relaxed fractional coordinates put every atom within 0.03 Å of its measured place."], "notes_on_the_results": {"notes": ["Relaxed Ba₄Cu₃Ge₂₀: space group Pm-3n, 54 atoms in the primitive cell, 22.29 Å³ per atom, 6.05 g/cm³", "Neighbours: Ba1 has 20 Ge (8 at 3.37 and 12 at 3.61 Å). Ba2 has 20 Ge (8 at 3.53, 8 at 3.96 and 4 at 4.11 Å) and 4 Cu at 3.76 Å. Cu has 4 Ge at 2.39 Å and 4 Ba at 3.76 Å. Ge1 has 4 Ge (1 at 2.47 and 3 at 2.51 Å), 4 Ba (1 at 3.37 and 3 at 3.96 Å) and 3 Cu at 3.96 Å [6 more Ge at 3.89 to 3.97 Å]. Ge2 has 1 Cu at 2.39 Å, 3 Ge (2 at 2.51 and 1 at 2.54 Å) and 4 Ba (2 at 3.53, 1 at 3.61 and 1 at 4.11 Å) [7 more Ge at 3.88 to 4.02 Å].", "Formation energy: −0.334 eV per atom, from bcc Ba (space group Im-3m), fcc Cu (space group Fm-3m) and Ge (space group Fd-3m).", "Magnetism: no moments survive from a start with parallel spins.", "Band gap (vdW-DF-cx): none, so it is a metal. The density of states at the Fermi level, averaged over about 0.1 eV, is 0.30 per eV per atom."]}, "run_times": {"this_calculation": ["The learned potential PET-MAD, first guess at the structure, which DFT may not use (54 atoms): 14 s on 4 vCPUs (AMD EPYC).", "VASP, vdW-DF-cx single point, 2 runs (54 atoms): 4.5 min (4 k-points, spin-polarised, light settings) and 29 min (54 k-points) on 32 vCPUs (AMD EPYC).", "The learned potential PET-OMat, finite-difference Hessian to precondition DFT's relaxation, 3 runs (54 atoms): 11 to 14 s each on 4 vCPUs, summing to 36 s.", "VASP, vdW-DF-cx relaxation, 2 runs (54 atoms): 57 min (54 k-points, 3 steps) and 2.4 h (3×3×3 k-mesh, 19 steps) on 32 vCPUs.", "VASP, vdW-DF-cx relaxation, unconverged (54 atoms, 54 k-points, 26 steps): 4.1 h on 32 vCPUs (AMD EPYC).", "VASP, vdW-DF-cx single point with band energies (54 atoms, 54 k-points, bands at 26 k-points): 48 min on 32 vCPUs (Intel Xeon).", "Together these used 280 vCPU-hours."]}}